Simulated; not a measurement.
{"formula": "Ba2MnSnO6", "space_group": "Fm-3m", "property": "relaxed structure and formation energy", "method": {"name": "r²SCAN+U (U = 1.7 eV on Mn)", "program": "dft", "known_error": "On oxides and halides with a U in our tests, it missed measured formation enthalpies by 0.03 eV per atom and volumes by 1% on average. Its competing phases and elements may have used one too. Put on one zero, their energies agreed within 0.13 meV per atom in nine of ten, but about one magnetic run in fifty ended in another state."}, "notes": ["A learned potential took the relaxation's first steps, and DFT finished it. No distortion of lower symmetry was looked for, except any that an order of spins or orbitals brings, so the crystal may be unstable against one.", "The values with spin–orbit coupling rest on a further run, with no atom moved and the spins started along c. All the others leave it out.", "The hull is built from a list of measured and predicted phases of these elements, in the same method. Most of those were relaxed by a learned potential and then loosely by DFT, which in a few left the potential's cell as it was.", "The energies of the metals with a U, and of O₂, F₂ and Cl₂, each have a shift that is fitted to measured formation enthalpies.", "The formation energy is relative to bcc Ba, Mn's fitted energy, grey Sn and O₂'s fitted energy.", "Our list of phases has no other structure of this formula, so none was compared.", "The relaxed crystal is itself among the listed phases, one from the Materials Project.", "Its gap is called direct or indirect in the zone of the magnetic cell, which is twice as large as the crystal's primitive cell and folds its bands.", "In our tests on oxides, the gap in r²SCAN with a U missed measured ones by 0.5 eV on average, and was about as often too wide as too narrow.", "r²SCAN+U can choose the wrong magnetic order, or give one to a crystal that really has none."], "values": {"formation_energy_eV_per_atom": -2.474, "energy_above_hull_meV_per_atom": 71, "band_gap_eV": 0.63, "gap_is_direct": false, "least_direct_gap_eV": 0.72, "density_g_per_cm3": 6.97, "volume_Å3_per_atom": 12.97, "magnetic_order": "antiferromagnetic", "kind_of_order_is_decided_in_this_method": true, "net_moment_μB_per_formula_unit": 0.0, "formation_energy_with_spin_orbit_eV_per_atom": -2.472, "band_gap_with_spin_orbit_eV": 0.63, "dimensions_of_bonding": 3, "is_polar": false, "nearest_neighbours_Å": {"Mn–O": 1.94, "Sn–O": 2.07, "Ba–O": 2.84}, "neighbours": {"Ba": "12 O at 2.84 Å [BaO₁₂ cuboctahedron]", "Mn": "6 O at 1.94 Å [MnO₆ octahedron]", "Sn": "6 O at 2.07 Å [SnO₆ octahedron]", "O": "1 Mn at 1.94 Å, 1 Sn at 2.07 Å (Mn–O–Sn 180°) and 4 Ba at 2.84 Å"}, "shortest_distances_of_other_pairs_Å": {"Ba–Mn": 3.48, "Ba–Sn": 3.48}, "lowest_mixture_of_other_formulas": [{"formula": "BaMnO3", "space_group": "P6_3mc", "share_of_atoms": 0.5, "formation_energy_eV_per_atom": -2.539, "structure_is_from": "the Materials Project"}, {"formula": "BaSnO3", "space_group": "Pm-3m", "share_of_atoms": 0.5, "formation_energy_eV_per_atom": -2.552, "structure_is_from": "the Materials Project"}], "energy_above_that_mixture_meV_per_atom": 71}, "structure": {"cell": {"a": 8.035}, "sites": [["Ba", "8c", 0.25, 0.25, 0.25], ["Mn", "4a", 0, 0, 0], ["Sn", "4b", 0.5, 0.5, 0.5], ["O", "24e", 0.2418, 0, 0]], "relaxed_in": "r²SCAN+U (U = 1.7 eV on Mn)", "before_relaxation": {"source": "a calculated one from the Alexandria database", "space_group": "Fm-3m", "cell": {"a": 8.177}, "sites": [["Ba", "8c", 0.25, 0.25, 0.25], ["Mn", "4a", 0, 0, 0], ["Sn", "4b", 0.5, 0.5, 0.5], ["O", "24e", 0.243, 0, 0]]}}, "notes_on_the_results": {"notes": ["Through its 12 O, Ba shares faces with 6 Ba, 4 Mn and 4 Sn, and corners with 12 Ba. Through its 6 O, Mn shares faces with 8 Ba, and corners with 6 Sn. Through its 6 O, Sn shares faces with 8 Ba, and corners with 6 Mn.", "Occupations of the d shells' natural orbitals, out of 1 for each spin, with U = 1.7 eV on Mn: Mn, majority 0.99 × 3, 0.48 × 2 and minority 0.30, 0.29, 0.14 × 3."]}, "run_times": {"relaxation_and_ground_state": ["The learned potential PET-OMat, first guess at the structure, which DFT may not use (10 atoms): 9 s on 4 vCPUs (Intel Xeon).", "r²SCAN+U single point, 15 runs (spin-polarised): from 9 s (10 atoms, 4×4×4 k-mesh) to 44 s (20 atoms, 108 k-points, light settings) on 4 vCPUs (AMD EPYC), summing to 4.8 min.", "r²SCAN+U single point, 2 runs (20 atoms, spin-polarised): 11 s (108 k-points, light settings) and 14 s (216 k-points) on 16 vCPUs.", "r²SCAN+U search for the lowest filling of the orbitals (10 atoms, 16 k-points, spin-polarised, light settings): 6 s on 4 vCPUs (AMD EPYC).", "r²SCAN+U relaxation (10 atoms, 7×7×7 k-mesh, spin-polarised, 5 steps): 19 s on 16 vCPUs (AMD EPYC).", "r²SCAN+U single point (10 atoms, 5×5×5 k-mesh, light settings): 5 s on 4 vCPUs (AMD EPYC).", "r²SCAN+U single point with band energies, 4 runs (20 atoms, spin-polarised): from 11 s (75 k-points, bands at 11 k-points) to 28 s (216 k-points, bands at 78 k-points) on 16 vCPUs (AMD EPYC), summing to 73 s.", "r²SCAN+U+SOC single point with band energies (20 atoms, 75 k-points, bands at 11 k-points): 85 s on 16 vCPUs (AMD EPYC).", "Together these used 74 vCPU-minutes."]}}